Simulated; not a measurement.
{"property": "adsorption energy", "adsorbate": "CH2", "adsorbate_name": "methylene", "adsorbate_formula": "CH2", "surface": "bare TiN(100)", "series": ["Adsorption of CH2 on the metals, nitrides and oxides that meet in selective deposition, changing the surface"], "definition": "The energy of the slab with one adsorbate, less those of the relaxed clean slab and the free adsorbate, so that a negative one means binding. It has no zero-point, thermal or spin–orbit term.", "method": "Plane-wave PAW DFT, with a dipole correction and Gaussian smearing of 0.2 eV, extrapolated to none. r²SCAN+rVV10 relaxed the slabs at a cutoff of 570 eV with a shifted 2×2 mesh, and their energies are single points with a Γ-centred 3×3 mesh. rev-vdW-DF2, vdW-DF2 and RPBE each relaxed the lowest structure and its references again, with no search of its own (so a looser form may be lower in it) and with the slab scaled to its own lattice, at 510 eV (570 for vdW-DF2). The free adsorbate is in a box, at Γ with 0.01 eV of smearing. The DFT code's cutoffs are the middle of a smooth edge, and its single points have its search for lower electronic states. The slab's runs have no spin, and that with the adsorbate was tested for a magnetic state.", "slab": "The slab was cut from the bulk crystal, with 4 atomic layers. The lowest 2 are held at the bulk's places. Its cell has 52 Ti and 52 N, and one adsorbate on one side, which is 0.86 per nm².", "search": "The learned potential PET-MAD with D3 and another learned potential proposed poses from 208 starts and 24 further moves. DFT took a few steps in 10 trials, and went on to relax 2. The search was for the whole molecule, and didn't look for its reactions, whose products may lie much lower. Starts were put in contact, so a barrier may lie between the gas and a structure here.", "known_errors": "Against 5 measured energies of small molecules on RuO₂, IrO₂ and TiN, r²SCAN+rVV10 failed our check. It missed them by 0.47 eV on average (41% of their mean), mostly binding too strongly. The other methods' errors in the energies were 31% in rev-vdW-DF2, 17% in vdW-DF2 and 36% in RPBE. Against the RPA on its own structures, on Cu, Ru, Mo and TiN, r²SCAN+rVV10 bound molecules more strongly by 0.42 eV on average (44%, in 38 cases), and atoms and radicals by 0.45 eV (12%, in 17). rev-vdW-DF2 did so by 21% and 13%. In 70 random cases, two searches that were at least as thorough as this one differed by over 0.05 eV in five (by up to 1.2 eV, or about 50%), and in a sixth only one of them found a minimum with the molecule whole. So a lower structure is missed in a few per cent or more. In 25 cases, 1.3 to 2 times the area moved the energy by 0.02 eV on average (1%), and 0.19 at most. On ten metallic faces two more held layers moved CO's and O's energies by 0.06 eV on average (2%), and by 0.13 at most. ", "adsorption_energy_eV": {"r²SCAN+rVV10": -2.99, "rev-vdW-DF2": -3.22, "vdW-DF2": -2.76, "RPBE": -2.68}, "agreement": "The 4 functionals agree on the sign. They span 0.54 eV, or 18% of r²SCAN+rVV10's value.", "in_r²SCAN+rVV10": {"geometry": {"about": "A bond here is a distance within 0.4 Å of the sum of two covalent radii, or 0.3 Å with H.", "binding": "Its C is bonded to 1 N and 1 Ti of the surface.", "bonds_to_the_surface": {"adsorbate C (which had bonds to 2 H) to surface Ti (which had 5 N among its neighbours)": {"ang": [2.16], "bond_index_ICOBI": [0.61]}, "adsorbate C (which had bonds to 2 H) to surface N (which had bonds to 5 Ti)": {"ang": [1.46], "bond_index_ICOBI": [1.04]}}, "height_of_its_lowest_C_over_the_outermost_N_and_Ti_ang": 1.45, "its_most_changed_bonds_free_and_adsorbed_ang": {"C–H": [[1.078, 1.11], [1.078, 1.105]]}, "angles_free_and_adsorbed_deg": {"at its bonded C": [[134.1], [107.2]]}, "largest_move_in_the_slab_but_for_H_ang": {"Ti": 0.13}, "shortest_distance_to_its_periodic_images_ang": 9.01}, "parts_of_the_energy_eV": {"straining_the_slab": 0.32, "straining_the_adsorbate": 0.32, "joining_the_two_in_those_shapes": -3.63}, "rVV10's_term_within_the_whole_eV": -0.16, "bader_charges_e": {"net_on_the_adsorbate's_atoms": -0.14, "at_its_closest_bonds_before_and_after": {"surface Ti (which had 5 N among its neighbours)": [1.84, 1.87], "adsorbate C (which had bonds to 2 H)": [-0.17, -0.04], "surface N (which had bonds to 5 Ti)": [-1.78, -1.59]}}, "dipole_of_the_free_adsorbate_debye": 0.57, "work_function_clean_and_covered_eV": [2.78, 2.85], "d_band_centre_of_the_clean_site_from_the_fermi_level_eV": {"Ti": 0.83}, "moments_muB": {"free_adsorbate": 2.0, "clean_slab": 0.0, "slab_with_the_adsorbate": 0.0, "of_which_on_the_adsorbate_by_hirshfeld": 0.0}, "vibrations": {"about": "Harmonic and unscaled. The slab is fixed but for atoms bonded to the adsorbate (unless 6.5 or more times as heavy as their partner), so some modes are partly the slab's. The zero-point change is with all of it fixed. The adsorbed list has only modes with over 12% of their kinetic energy on the adsorbate. Modes against the surface are rough, and those under 100 cm⁻¹ aren't listed.", "free_per_cm": [3366, 3133, 1058], "adsorbed_per_cm": [2899, 2824, 1489, 1128, 1017, 823, 511, 496, 446, 409, 248, 224], "change_of_zero_point_energy_on_adsorption_eV": 0.2}, "other_relaxed_structures": [{"binding": "Its C is bonded to 2 Ti of the surface.", "closest_bonds": ["adsorbate C (which had bonds to 2 H) to surface Ti (which had 5 N among its neighbours), 2.17 Å", "adsorbate C (which had bonds to 2 H) to surface Ti (which had 5 N among its neighbours), 2.18 Å"], "energy_from_the_same_zero_eV": -2.88}], "structure": {"about": "In Å, from the slab's nearest atom, with z along the outward normal.", "cell_ang": [[10.77, 0.0, 0.0], [0.0, 10.77, 0.0], [0.0, 0.0, 23.0]], "adsorbate": ["C -0.57 -0.17 1.34", "H -0.46 0.72 1.99", "H -0.19 -1.04 1.90"], "nearest_atoms_of_the_slab": ["N 0.00 0.00 0.00", "Ti -2.17 -0.42 -0.09", "Ti 0.42 -2.17 -0.20", "Ti -0.44 2.16 -0.21", "N -1.68 -2.51 -0.07", "N -2.51 1.67 -0.06", "Ti 2.14 0.42 -0.20", "N 2.46 -1.66 -0.03", "N 1.64 2.48 -0.04", "Ti -0.04 -0.01 -2.21", "N 0.81 -4.16 -0.03", "N -2.09 -0.42 -2.16"]}}, "as_the_other_functionals_relaxed_it": {"rev-vdW-DF2": {"lattice_longer_by_percent": 0.1, "bond_from_its_C_to_Ti_ang": 2.17}, "vdW-DF2": {"lattice_longer_by_percent": 2.5, "bond_from_its_C_to_Ti_ang": 2.2}, "RPBE": {"lattice_longer_by_percent": 1.2, "bond_from_its_C_to_Ti_ang": 2.18}}, "orbital_levels_from_the_vacuum_eV": {"about": "An empty level within 1.2 eV of the vacuum is left out.", "r²SCAN+rVV10": {"free_adsorbate": {"highest_filled": -6.16, "lowest_empty": -2.29}}}, "runs_below": "They are those on the slab with its adsorbate, and any that ran out of memory. The references' had like inputs, and are left out with their warnings. The first steps were stopped after six on purpose, which the DFT code can call a failure.", "run_times": ["relaxations with a learned potential, and not DFT (107 atoms): 21 s on one shared H100.", "search for poses with the learned potential PET-MAD-S 1.6.0 and D3 (107 atoms): 305 s on 16 vCPUs (AMD EPYC).", "r²SCAN+rVV10 first steps from several poses in the DFT code, 3 runs (107 atoms): 336 to 569 s each on 8 vCPUs (AMD EPYC).", "r²SCAN+rVV10 forces at displaced structures, for vibrations, in the DFT code (107 atoms): 2,969 s on 8 vCPUs (Intel Xeon).", "r²SCAN+rVV10 single point (107 atoms): 1,046 s on 16 vCPUs (AMD EPYC).", "r²SCAN+rVV10 single point (107 atoms): 300 s on 8 vCPUs (AMD EPYC).", "rev-vdW-DF2 relaxation (107 atoms): 88 s on 8 vCPUs (AMD EPYC).", "rev-vdW-DF2 single point (107 atoms): 205 s on 8 vCPUs (Intel Xeon).", "vdW-DF2 relaxation (107 atoms): 170 s on 8 vCPUs (AMD EPYC).", "vdW-DF2 single point (107 atoms): 249 s on 8 vCPUs (AMD EPYC).", "RPBE relaxation (107 atoms): 99 s on 8 vCPUs (AMD EPYC).", "RPBE single point (107 atoms): 137 s on 8 vCPUs (AMD EPYC)."]}